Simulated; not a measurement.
{"formula": "NiRhF6", "space_group": "P312", "property": "magnetic ground state among collinear orders", "method": {"name": "r²SCAN+U (U = 2.4 eV on Ni)", "program": "dft", "known_error": "On oxides and halides with a U in our tests, it told rightly whether a magnet has a net moment or is an antiferromagnet in 158 of 184, missed measured ordered moments by 0.3 μB on average, and gave an order to 10 of 11 that really have none. Its competing phases and elements may have used any of our builds. Put on one zero, their energies agreed within 0.13 meV per atom in nine of ten, but about one magnetic run in fifty ended in another state."}, "notes": ["The moments are spins alone, and a site's is that within a sphere whose radius is about 0.4 of its atom's shortest bond. That holds only a third to three quarters of a 4d or 5d ion's spin."], "caution": "Some of these results are doubtful; see the notes after them.", "structure": {"cell": {"a": 4.813, "c": 4.571}, "sites": [["Ni", "1a", 0, 0, 0], ["Rh", "1d", "1/3", "2/3", 0.5], ["F", "6l", 0.0095, 0.3442, 0.2526]], "relaxed_in": "r²SCAN+U (U = 2.4 eV on Ni)", "starting_structure": "a calculated one from the Alexandria database"}, "values": {"magnetic_order": "ferromagnetic", "kind_of_order_is_decided_in_this_method": true, "net_moment_μB_per_formula_unit": 3.0, "magnetisation_T": 0.38, "site_moments_μB": {"Ni": 1.76, "Rh": 0.6, "F": 0.07}, "list_of_orders": [{"order": "parallel spins", "energy_meV_per_magnetic_atom": 0}, {"order": "spins opposed in 1/6 of the Ni–Rh pairs at 3.60 Å", "energy_meV_per_magnetic_atom": 1.7}, {"order": "spins opposed in 1/3 of the Ni–Rh pairs at 3.60 Å", "energy_meV_per_magnetic_atom": 3.4}, {"order": "spins opposed in 5/12 of the Ni–Rh pairs at 3.60 Å", "energy_meV_per_magnetic_atom": 3.8}, {"order": "Ni opposed to Rh (spins opposed in all of the Ni–Rh pairs at 3.60 Å)", "energy_meV_per_magnetic_atom": 16.2}]}, "ground_state": {"method": "r²SCAN+U", "program": "dft", "energy_above_hull_meV_per_atom": 15}, "notes_on_the_results": {"notes": ["By their coarse meshes of k-points, the list's energies can be several meV off.", "The crystal lies 15 meV per atom above another structure of this formula, one from the Materials Project in space group R-3.", "This is the lowest state found from 13 collinear starts. The list's distances and energies, per Ni or Rh atom, are from rougher runs with fewer k-points, on the structure relaxed from parallel spins. With the two compared states relaxed and with the full k-points, the best other state (spins opposed in 2/3 of the pairs at 3.60 Å) lies 1.5 meV per Ni or Rh atom higher. The list leaves out further states, from +3.8 up.", "The electrons with a U may settle in several states, and this is the lowest that a search found in this cell.", "The crystal has moments on Rh, which has no U, and in our tests on such compounds the gap in r²SCAN+U was typically a third of HSE06's.", "The ground state leaves out spin–orbit coupling, which is strong on Rh, and can change or remove the moments, and with them the order and any gap."]}}